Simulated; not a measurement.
{"property": "formation energy and charge levels of a defect in a 2D semiconductor or insulator", "host": "monolayer MoSe₂ (2H)", "formula": "MoSe2", "defect": "an adatom of O", "symbol": "O_ad", "series": ["Adatoms on monolayer MoSe₂, with what is put in changing", "Monolayers with O as an adatom, with the host changing"], "method": "Plane-wave PAW DFT in our DFT code, on a free-standing monolayer that repeats only in its plane, with no symmetry and no vibrations. r²SCAN+rVV10 made 82 rough relaxations in a cell of 48 sites at one k-point, from different sites, remade bonds, random moves and net spins, and from the lowest neutral shapes among 120 relaxations in the learned potential PET-MAD and in another. r²SCAN+rVV10 relaxed the lowest few at each charge in the main cell of 108 sites at Γ, and HSE06, which has no dispersion here, relaxed the lowest few of those, and each charge's shape at the next. r²SCAN+rVV10 also tried HSE06's lowest. rev-vdW-DF2 relaxed only r²SCAN+rVV10's lowest, or failing that HSE06's. Each of these three functionals has its own lattice, which is held. Forces were brought under 0.025 eV/Å. The charges from −2 to +2 were tried. The screened hybrid is a single point on HSE06's structure. It is r²SCAN with a share of exact exchange that follows the sheet's calculated screening, from 6% at short range to 100% at long range. Spin–orbit coupling is only in the values that name it, which are single points with any moment along the normal. Each listed charge's lowest state in the main cell was tested by our DFT code's search for lower electronic states. A charged cell is corrected to a lone defect by our own form of the dielectric-slab correction (after Komsa and others, Phys. Rev. X 4, 031044), with r²SCAN+rVV10's static polarisabilities and the far atoms' potentials.", "lab_check_and_known_error": "This kind missed its lab check for levels, sites and ionisation energies, and passed it for the type of doping. The levels were measured by tunnelling in Mo and W dichalcogenides on substrates, while these sheets are free, and are themselves uncertain by 0.1 to 0.35 eV. With spin–orbit shifts added, HSE06's one-electron levels missed 21 measured depths by 0.30 eV on average (14% of the gap, against a mark of 10%), mostly by being shallower, and ordered 87% of clearly different pairs rightly. Its charge transition levels missed 12 by 0.29 eV (15%), the screened hybrid's by 0.27 (14%), and both ordered only 55% rightly. HSE06 had the measured type of doping in 24 of 26 cases, and the site, shape or spin in 10 of 14, some of them measured on thicker crystals, and two hosts' ionisation energies missed by 3% on average. Before doubtful measurements were set aside those were 25 of 29, 10 of 15 and, for three hosts, 6%. No formation energy was checked against a measurement. In r²SCAN+rVV10, and mostly in Mo and W dichalcogenides, a cell about twice as large moved formation energies and levels by 0.02 eV on average (under 1% of the mean energy or gap), though a shallow carrier's can move by 0.2. In that functional VASP repeated 49 formation energies to 0.02 eV on average (0.7% of their mean size), and 99 levels to under 0.01 eV (0.3% of the gap). In 59 cases from across this kind, a search with three times the starts found an HSE06 state that was over 0.1 eV lower (4% of a typical gap) at 10 of 195 charges, by up to 0.85 eV, though at none in a Mo or W dichalcogenide.", "definitions": "A defect counts as named while its guests stay near their sites and no other atom leaves its own by most of a bond. Other defects of the same atoms, such as swaps, weren't searched in full. Charge transition levels are thermodynamic, between the lowest shapes and spins found at each charge, and include the weakly screened energy of charging a sheet in vacuum. Of the band gaps, only the screened hybrid's and G₀W₀'s have that energy too, so a level just beyond another method's edge (a negative depth) can be inside a free sheet's gap. The screened hybrid's depths can be a few tenths of an eV too large, as its gap is mostly wider than G₀W₀'s and lacks spin–orbit coupling. A substrate or a dielectric would narrow the gap, and make donors and acceptors shallower. A carrier spreads over the cell if its mean weight on the outer half of the atoms is over 60% of that on all. A charge that is only such a carrier isn't counted, and a method that doesn't hold a charge has no value for its levels. A defect that is positive at mid-gap acts as a donor, and one that is negative as an acceptor, while a neutral one may still be a deep trap. There two charges are given where a level lies within 0.1 eV, and a neutral defect's spread carrier counts as given up. The screening length is 2π times the in-plane polarisability. One-electron levels are Kohn–Sham eigenvalues above that method's valence band, aligned by the far atoms with no charge correction. They're among the ten bands on either side of the last filled one, less those that spread over the cell. Without spin or spin–orbit coupling each holds two electrons. HSE06's solid reservoirs have r²SCAN+rVV10's cells, which are scaled to its own minimum unless they hold layers, chains or molecules. In a limit that is rich in one of the host's elements, the monolayer sets the other's, and no further compound is considered. A method in which the monolayer is unstable against its elements has no such limits. Heights count from the bent sheet, and nearest atoms are in Å from the defect's middle, with z along the normal. Moments are Hirshfeld's. A small v is a vacancy.", "notes": ["In r²SCAN+rVV10 neutral O_ad is metastable, since the same atoms are lower as another defect, which is described at the end. No barrier between them was calculated, and no other neutral value is of that form.", "At the charge +2, r²SCAN+rVV10 didn't hold a further hole at the defect.", "At the charge +1, HSE06 didn't hold a further hole at the defect.", "In HSE06 the level to the charge -2 lies well inside the conduction band, and isn't listed.", "In the screened hybrid the charge -1 is stable over less than 0.15 eV, which is within the method's error."], "host_values": {"lattice_constants_Å": {"HSE06": [3.281], "r²SCAN+rVV10": [3.304], "rev-vdW-DF2": [3.304]}, "bonds_in_HSE06_Å": {"Mo–Se": [2.51]}, "band_gap_eV": {"HSE06": 1.98, "screened hybrid": 2.44, "r²SCAN+rVV10": 1.57, "rev-vdW-DF2": 1.49, "r²SCAN+rVV10 with spin–orbit coupling": 1.46, "G₀W₀ from r²SCAN, on HSE06's structure": 2.18}, "valence_band_from_the_vacuum_eV": {"HSE06": -5.72, "screened hybrid": -5.99, "r²SCAN+rVV10": -5.58, "rev-vdW-DF2": -5.53, "r²SCAN+rVV10 with spin–orbit coupling": -5.48}, "static_screening_length_in_r²SCAN+rVV10_Å": 49.5, "carriers_trapped_by_the_perfect_sheet": {"about": "In the same cells and methods, the sheet with no defect was searched for a pair of holes or of electrons that traps itself, from joined atoms and broken bonds, and in HSE06 for a single carrier, from a few distortions. A positive depth means that they are lower trapped than in the band, and a negative one that the state is metastable. No barrier to trapping was calculated, and none of this was checked against a measurement.", "states": [{"carriers": "an electron", "structure_in_HSE06": "No bond is made or broken. The largest moment is 0.53 μB, on Mo.", "transition": "(0/-1)", "below_the_conduction_band_eV": {"HSE06": -0.29, "screened hybrid": -0.07}}]}, "formation_energy_eV_per_formula_unit": {"HSE06": -2.31, "r²SCAN+rVV10": -2.05, "rev-vdW-DF2": -1.85}}, "formation_energy_when_neutral_eV": {"caution": "Some of these results are doubtful; see the notes after them.", "from O₂ gas": {"HSE06": 0.54, "r²SCAN+rVV10": 0.31, "rev-vdW-DF2": 0.24}, "notes_on_the_results": {"caution": ["At the charge 0 the same atoms were 0.2 eV lower as another defect, in r²SCAN+rVV10, which isn't counted."]}}, "energy_released_as_the_free_neutral_atom_joins_the_sheet_eV": {"HSE06": 2.17, "r²SCAN+rVV10": 2.52, "rev-vdW-DF2": 2.84}, "charge_with_the_Fermi_level_at_mid_gap": {"HSE06": "0", "screened hybrid": "0", "r²SCAN+rVV10": "0", "rev-vdW-DF2": "0"}, "charges_stable_within_the_gap": {"HSE06": [0], "screened hybrid": [0, -1]}, "charge_transition_levels": [{"transition": "(0/-1)", "caution": "Some of these results are doubtful; see the notes after them.", "from_the_vacuum_eV": {"HSE06": -3.58, "screened hybrid": -3.57}, "above_the_valence_band_eV": {"HSE06": 2.15, "screened hybrid": 2.41}, "below_the_conduction_band_eV": {"HSE06": -0.17, "screened hybrid": 0.02}, "notes_on_the_results": {"caution": ["In HSE06 and the screened hybrid the perfect sheet's own level for trapped electrons is deeper than this one or within 0.2 eV of it, so in this step the defect holds them little better, if at all. At the charge 0 the same atoms were 0.2 eV lower as another defect, in r²SCAN+rVV10, which isn't counted. At the charge -1 the same atoms were 0.4 eV lower as another defect, in r²SCAN+rVV10's rough search, which isn't counted."]}}], "agreement_of_the_methods": "HSE06, r²SCAN+rVV10 and rev-vdW-DF2 agree on the sign of the formation energy from the elements, and span 0.30 eV, or 56% of the largest. HSE06, screened hybrid, r²SCAN+rVV10 and rev-vdW-DF2 agree on its charge at mid-gap. From the vacuum, the 2 functionals' (0/-1) levels span 0.01 eV, or 1% of HSE06's gap.", "states": [{"charge": 0, "method": "HSE06", "net_spin_μB": 0, "structure": "One O lies 1.51 Å beyond the sheet's outer plane of atoms, in line with a site of Se along the normal, with 1 Se at 1.64 Å.", "Bader_charges_e": ["O -0.99"], "one_electron_levels_in_the_gap_eV": {"HSE06": [], "r²SCAN+rVV10 with spin–orbit coupling": []}, "nearest_atoms": ["O 0.00 0.00 3.14", "Se 0.00 0.00 1.50", "Se -1.64 -2.84 1.65", "Se -3.29 0.00 1.65", "Se 1.64 -2.84 1.65", "Se 3.29 0.00 1.65", "Se -1.64 2.85 1.65", "Se 1.65 2.85 1.65", "Mo 0.00 -1.95 -0.03", "Mo -1.69 0.98 -0.03", "Mo 1.69 0.98 -0.03"]}, {"charge": -1, "method": "HSE06", "net_spin_μB": 1, "structure": "One O lies 1.47 Å beyond the sheet's outer plane of atoms, in line with a site of Se along the normal, with 1 Se at 1.64 Å.", "largest_moments_μB": ["Mo 0.52", "Mo 0.52", "Mo -0.24", "Mo 0.09", "Mo 0.09", "Mo -0.06", "Mo -0.06"], "Bader_charges_e": ["O -1.02"], "one_electron_levels_in_the_gap_eV": {"HSE06": ["1.32: up, filled, 70% on Mo, 29% on Se", "0.25: down, filled, 69% on Mo, 29% on Se"]}, "charge_correction_eV": 0.79, "nearest_atoms": ["O 0.00 0.00 3.10", "Se 0.04 -0.02 1.46", "Se -3.27 0.00 1.65", "Se -1.64 2.84 1.65", "Se 1.64 -2.85 1.65", "Se 3.29 0.00 1.65", "Se -1.69 -2.88 1.68", "Se 1.65 2.91 1.68", "Mo -1.69 0.98 -0.03", "Mo -0.08 -2.04 -0.01", "Mo 1.73 1.09 -0.01"]}], "lowest_neutral_shapes_of_the_search": [{"method": "r²SCAN+rVV10, roughly, in the small cell", "above_the_lowest_eV": 0.0, "net_spin_μB": 0, "structure": "One O lies 1.52 Å beyond the sheet's outer plane of atoms, in line with a site of Se along the normal, with 1 Se at 1.64 Å."}, {"method": "r²SCAN+rVV10, roughly, in the small cell", "above_the_lowest_eV": 0.62, "net_spin_μB": 0, "structure": "One O lies 0.36 Å beyond the sheet's outer plane of atoms, with 1 Se at 1.73 Å and 1 Mo at 2.11 Å. Of the host's atoms, these have drawn apart: Mo–Se from 2.53 to 3.20 Å."}], "the_same_neutral_atoms_as_another_defect": {"lower_by_eV": {"HSE06": -0.1, "r²SCAN+rVV10": 0.25}, "method": "HSE06", "net_spin_μB": 0, "structure": "One O lies in the sheet's middle plane, in a hollow, with 3 Mo at 1.97 Å."}, "run_times": ["r²SCAN+rVV10 single point in our DFT code (48 atoms): 16 s on 4 vCPUs (AMD EPYC).", "r²SCAN+rVV10 rough relaxations of the search, up to eight in turn, in our DFT code, 15 runs (49 atoms): 191 to 1,412 s each on 4 vCPUs (AMD EPYC, Intel Xeon).", "relaxations with a learned potential, and not DFT (49 atoms): 6 s on one shared H100.", "relaxations with the learned potential PET-MAD, and not DFT (49 atoms): 102 s on 16 vCPUs (AMD EPYC).", "r²SCAN+rVV10 single point in our DFT code, 4 runs (108 to 109 atoms): 47 to 156 s each on 16 vCPUs (AMD EPYC, Intel Xeon).", "r²SCAN+rVV10 relaxation in our DFT code, 13 runs (109 atoms): 54 to 464 s each on 16 vCPUs (AMD EPYC, Intel Xeon).", "HSE06 single point in our DFT code (108 atoms): 20 s on one H200.", "HSE06 relaxation in our DFT code, 6 runs (109 atoms): 219 to 4,483 s each on 16 vCPUs (AMD EPYC, Intel Xeon).", "HSE06 relaxation in our DFT code, 5 runs (109 atoms): 18 to 39 s each on one H100.", "r²SCAN+rVV10 search for a lower electronic state in our DFT code, 3 runs (109 atoms): 354 to 542 s each on 16 vCPUs (AMD EPYC, Intel Xeon).", "HSE06 search for a lower electronic state in our DFT code, in which at least one calculation stopped for want of memory, 2 runs (109 atoms): 1,661 to 1,753 s each on 16 vCPUs (AMD EPYC).", "HSE06 search for a lower electronic state in our DFT code (109 atoms): 1,368 s on 60 vCPUs (AMD EPYC).", "HSE06 search for a lower electronic state in our DFT code (109 atoms): 82 s on one H200.", "screened hybrid single point in our DFT code (108 atoms): 43 s on one H200.", "screened hybrid single point with a search for a lower electronic state in our DFT code (109 atoms): 54 s on one H200.", "rev-vdW-DF2 single point in our DFT code (108 atoms): 37 s on 16 vCPUs (AMD EPYC).", "rev-vdW-DF2 relaxation with a search for a lower electronic state in our DFT code, 3 runs (109 atoms): 68 to 332 s each on 16 vCPUs (AMD EPYC).", "r²SCAN+rVV10 spin–orbit single point in our DFT code (108 atoms): 20 s on one H200.", "r²SCAN+rVV10 spin–orbit single point with a search for a lower electronic state in our DFT code (109 atoms): 25 s on one H200.", "HSE06 search for a lower electronic state in our DFT code, 3 runs (109 atoms): 64 to 343 s each on one H100.", "screened hybrid single point with a search for a lower electronic state in our DFT code (109 atoms): 155 s on one H100.", "screened hybrid single point with a search for a lower electronic state in our DFT code (109 atoms): 5,709 s on 32 vCPUs (Intel Xeon).", "r²SCAN+rVV10 spin–orbit single point with a search for a lower electronic state in our DFT code (109 atoms): 2,083 s on 32 vCPUs (Intel Xeon)."]}